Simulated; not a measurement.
{"material": "amorphous B₀.₉Al₀.₁O₁.₅ on Si", "family": "amorphous insulators on silicon, germanium and other cubic channels", "design": {"channel": "Si", "host": "B", "guest": "Al", "share": 0.1, "nitrogen": 0}, "what": "one periodic stack of amorphous B₀.₉Al₀.₁O₁.₅ and Si(001), with two interfaces", "formula": "Al6B52O103Si88", "method": "A stack is periodic, with two abrupt interfaces on Si(001), and has no native oxide, interlayer, hydrogen or fixed charge. The insulator has just enough extra anions to take the electrons of the faces' cut bonds. The insulator was melted and quenched between the faces by the learned potential PET-MAD, with every mass set to 25 u, under restraints that keep the channel whole, its back bonds free of anions, the anions apart and the film unpolarised. Then r²SCAN relaxed it for up to about eight steps at one k-point, with the channel's inner planes held, and lined up the two sides by the potentials at their atoms. The insulator's edges are medians over 6 cells of the glass alone, which PET-MAD quenched and r²SCAN relaxed. They are from PBE0 with 1/ε∞ of exact exchange, in one snapshot of PET-MAD's zero-point and 300 K vibrations. The channel's edges are HSE06's at r²SCAN's lattice, with the valence edge raised as spin–orbit coupling raises r²SCAN's. The code is our DFT code, but for the channel's lattice and spin–orbit shift and the glass's ε∞, which are VASP's.", "check_against_measurements": {"summary": "This method failed its check, against internal photoemission from one group on 12 channels and photoemission from seven groups on silicon. Between channels, a change in the insulator's conduction edge over the channel's valence edge was 0.68 eV off (root mean square), where 0.5 was allowed and predicting no change gives 0.70. A change of insulator was 0.69 eV off for electrons, against 0.64, and 0.87 for holes, against 0.92. Without silica, both were about twice as far off as predicting no change. Against internal photoemission, the conduction edges of insulators other than silica lay 0.5 eV too low on silicon, on average, and 0.5 eV too high on germanium. Barriers for holes were 0.7 eV too high on average, and Al₂O₃'s and HfO₂'s on silicon 0.9 to 2.3 eV too high. Nine of the alloy channels weren't compared, SiGe among them. The channel's gap, which the barrier for electrons subtracts, is unchecked, as are the density, the permittivity and the bonds.", "properties": {}}, "caveats": ["The potential feels no long-range field, and it sets where the ions near the interface end up, and so the interface's dipole. Melting eight pairs again in r²SCAN moved their mean barriers by up to 0.7 eV, and the standard errors leave that out.", "A stack has a gap if r²SCAN gives it over 0.3 eV at its one k-point. The others are averaged in, and the mean is unsound if they are the majority.", "By our own rule, a cell is partly crystallised if its cations' strongest Bragg peak is over half a perfect crystal's. Glassy ones have 0.15 to 0.4 of it, and some lie between.", "The hybrid's gaps of these glasses can miss those of real films by about 2 eV either way. Silica's is 9.9 eV against a measured 8.9 (Afanas'ev and Stesmans, 2000)."], "this_stack": {"electron_barrier_ev": 2.723, "hole_barrier_ev": 6.192, "r2scan_gap_at_one_k_point_ev": 1.316}, "mean_of_all_stacks": {"electron_barrier_ev": 2.492, "hole_barrier_ev": 6.423, "percent_with_a_gap": 90.0}, "partly_crystallised": false, "strongest_bragg_peak_of_the_cations": 0.134, "mean_atom_of_the_channel_faces": {"bonds_to_insulator_anions": 2.0, "bonds_to_insulator_cations": 0.0, "bonds_along_the_face": 0.0, "share_with_under_four_bonds": 0.0}, "largest_force_left_ev_angstrom": 0.151, "quench_ps": 14.1, "structure_from_learned_potential": {"lattice_angstrom": [[10.88, 0.0, 0.0], [0.0, 10.88, 0.0], [0.0, 0.0, 33.461]], "sites_fractional": [["Si", 0.9827, 0.9789, 0.4039], ["Si", 0.2715, 0.2815, 0.405], ["Si", 0.9984, 0.4957, 0.4031], ["Si", 0.2727, 0.7609, 0.4085], ["Si", 0.5287, 0.0283, 0.405], ["Si", 0.7431, 0.2278, 0.4014], ["Si", 0.4864, 0.4852, 0.4038], ["Si", 0.7803, 0.7677, 0.4071], ["Si", 0.1261, 0.375, 0.3632], ["Si", 0.3735, 0.1259, 0.3677], ["Si", 0.1285, 0.8675, 0.3676], ["Si", 0.3801, 0.629, 0.3648], ["Si", 0.6327, 0.378, 0.3657], ["Si", 0.8819, 0.1201, 0.3623], ["Si", 0.6284, 0.8727, 0.3681], ["Si", 0.8743, 0.6239, 0.3646], ["Si", 0.0025, 0.2498, 0.3239], ["Si", 0.2493, 0.9992, 0.3269], ["Si", 0.0025, 0.7488, 0.3253], ["Si", 0.2517, 0.5042, 0.3246], ["Si", 0.5005, 0.2515, 0.326], ["Si", 0.749, 0.9971, 0.3247], ["Si", 0.5043, 0.753, 0.3254], ["Si", 0.7503, 0.5019, 0.3244], ["Si", 0.125, 0.125, 0.2845], ["Si", 0.375, 0.375, 0.2845], ["Si", 0.125, 0.625, 0.2845], ["Si", 0.375, 0.875, 0.2845], ["Si", 0.625, 0.125, 0.2845], ["Si", 0.875, 0.375, 0.2845], ["Si", 0.625, 0.625, 0.2845], ["Si", 0.875, 0.875, 0.2845], ["Si", 0.0, 0.0, 0.2439], ["Si", 0.25, 0.25, 0.2439], ["Si", 0.0, 0.5, 0.2439], ["Si", 0.25, 0.75, 0.2439], ["Si", 0.5, 0.0, 0.2439], ["Si", 0.75, 0.25, 0.2439], ["Si", 0.5, 0.5, 0.2439], ["Si", 0.75, 0.75, 0.2439], ["Si", 0.125, 0.375, 0.2032], ["Si", 0.375, 0.125, 0.2032], ["Si", 0.125, 0.875, 0.2032], ["Si", 0.375, 0.625, 0.2032], ["Si", 0.625, 0.375, 0.2032], ["Si", 0.875, 0.125, 0.2032], ["Si", 0.625, 0.875, 0.2032], ["Si", 0.875, 0.625, 0.2032], ["Si", 0.0, 0.25, 0.1626], ["Si", 0.25, 0.0, 0.1626], ["Si", 0.0, 0.75, 0.1626], ["Si", 0.25, 0.5, 0.1626], ["Si", 0.5, 0.25, 0.1626], ["Si", 0.75, 0.0, 0.1626], ["Si", 0.5, 0.75, 0.1626], ["Si", 0.75, 0.5, 0.1626], ["Si", 0.125, 0.125, 0.1219], ["Si", 0.375, 0.375, 0.1219], ["Si", 0.125, 0.625, 0.1219], ["Si", 0.375, 0.875, 0.1219], ["Si", 0.625, 0.125, 0.1219], ["Si", 0.875, 0.375, 0.1219], ["Si", 0.625, 0.625, 0.1219], ["Si", 0.875, 0.875, 0.1219], ["Si", 0.0032, 0.9919, 0.0803], ["Si", 0.2548, 0.2477, 0.0818], ["Si", 0.9995, 0.4995, 0.0818], ["Si", 0.2518, 0.753, 0.0787], ["Si", 0.5011, 0.9951, 0.0798], ["Si", 0.751, 0.2522, 0.0829], ["Si", 0.5003, 0.4994, 0.0807], ["Si", 0.7543, 0.7509, 0.0795], ["Si", 0.1277, 0.374, 0.0435], ["Si", 0.376, 0.1227, 0.0396], ["Si", 0.1249, 0.8715, 0.0345], ["Si", 0.3821, 0.6276, 0.0386], ["Si", 0.6283, 0.3732, 0.0412], ["Si", 0.8778, 0.1273, 0.0448], ["Si", 0.6304, 0.8753, 0.0372], ["Si", 0.8841, 0.625, 0.0389], ["Si", 0.0183, 0.2318, 0.0045], ["Si", 0.2265, 0.0297, 0.9975], ["Si", 0.0311, 0.7119, 0.9926], ["Si", 0.2389, 0.5093, 0.0031], ["Si", 0.5238, 0.2295, 0.0009], ["Si", 0.7371, 0.035, 0.0024], ["Si", 0.5338, 0.7213, 0.9964], ["Si", 0.7404, 0.5124, 0.0015], ["B", 0.4051, 0.9217, 0.4582], ["O", 0.8558, 0.6361, 0.6555], ["B", 0.0574, 0.1236, 0.5955], ["B", 0.2804, 0.8442, 0.6601], ["O", 0.6833, 0.0895, 0.6038], ["Al", 0.9973, 0.9853, 0.8812], ["O", 0.276, 0.7939, 0.6973], ["O", 0.4945, 0.7902, 0.6037], ["B", 0.6713, 0.363, 0.6003], ["B", 0.3713, 0.8071, 0.5972], ["O", 0.2997, 0.4313, 0.9673], ["B", 0.568, 0.9301, 0.7679], ["B", 0.241, 0.9689, 0.9184], ["O", 0.4984, 0.0024, 0.4528], ["Al", 0.9635, 0.5042, 0.871], ["O", 0.5105, 0.1659, 0.8001], ["O", 0.6815, 0.7152, 0.6244], ["O", 0.2767, 0.1761, 0.6737], ["O", 0.4157, 0.5511, 0.7977], ["O", 0.2779, 0.9686, 0.6537], ["B", 0.4537, 0.4789, 0.7683], ["O", 0.1183, 0.9771, 0.9135], ["O", 0.3847, 0.3777, 0.4097], ["O", 0.1066, 0.3144, 0.671], ["B", 0.1083, 0.2259, 0.5296], ["O", 0.7976, 0.2543, 0.446], ["Al", 0.7005, 0.314, 0.5164], ["O", 0.5503, 0.585, 0.587], ["B", 0.6977, 0.017, 0.8224], ["Al", 0.9136, 0.9409, 0.5499], ["O", 0.5201, 0.3696, 0.7718], ["O", 0.258, 0.6867, 0.4512], ["O", 0.0811, 0.6151, 0.8806], ["O", 0.2401, 0.4614, 0.704], ["B", 0.6998, 0.0845, 0.5643], ["O", 0.6372, 0.6139, 0.9882], ["O", 0.6114, 0.7573, 0.8869], ["O", 0.3348, 0.8592, 0.562], ["O", 0.2451, 0.7483, 0.877], ["O", 0.8574, 0.6389, 0.8745], ["B", 0.5391, 0.4261, 0.6572], ["B", 0.5181, 0.247, 0.7691], ["B", 0.9188, 0.3584, 0.798], ["B", 0.2056, 0.6314, 0.8682], ["O", 0.9197, 0.3885, 0.7574], ["O", 0.8703, 0.9001, 0.9034], ["O", 0.6299, 0.1307, 0.9869], ["O", 0.1221, 0.1351, 0.9878], ["B", 0.5272, 0.0779, 0.716], ["B", 0.9935, 0.9049, 0.7452], ["O", 0.7993, 0.457, 0.9606], ["B", 0.8574, 0.688, 0.5547], ["B", 0.581, 0.6603, 0.8615], ["B", 0.6431, 0.9027, 0.5283], ["O", 0.958, 0.9587, 0.5009], ["B", 0.3979, 0.5229, 0.8399], ["O", 0.8263, 0.6066, 0.5849], ["O", 0.7337, 0.9539, 0.6575], ["O", 0.4325, 0.5171, 0.7295], ["O", 0.2183, 0.4822, 0.4712], ["B", 0.7507, 0.726, 0.4896], ["O", 0.9779, 0.1205, 0.8558], ["O", 0.5258, 0.1933, 0.7309], ["O", 0.6297, 0.4839, 0.68], ["O", 0.095, 0.1316, 0.6345], ["O", 0.0895, 0.5943, 0.425], ["O", 0.6515, 0.4094, 0.5609], ["B", 0.5743, 0.697, 0.6049], ["Al", 0.7602, 0.913, 0.7064], ["B", 0.7918, 0.6758, 0.8402], ["O", 0.6836, 0.8663, 0.9419], ["B", 0.8622, 0.3503, 0.4631], ["B", 0.1302, 0.4169, 0.6931], ["O", 0.0072, 0.8754, 0.7847], ["O", 0.8195, 0.6611, 0.5159], ["O", 0.7397, 0.9665, 0.5476], ["O", 0.5502, 0.5523, 0.5172], ["O", 0.7839, 0.3233, 0.6106], ["B", 0.1865, 0.584, 0.4509], ["O", 0.9375, 0.4058, 0.909], ["O", 0.8534, 0.7448, 0.8121], ["O", 0.6853, 0.1732, 0.5379], ["O", 0.2492, 0.8219, 0.7679], ["B", 0.3116, 0.8443, 0.8629], ["O", 0.0459, 0.1594, 0.5019], ["O", 0.5001, 0.7595, 0.9501], ["B", 0.8024, 0.2725, 0.6485], ["O", 0.2914, 0.7727, 0.6265], ["O", 0.6325, 0.0816, 0.8504], ["B", 0.1987, 0.3595, 0.4791], ["O", 0.7626, 0.7511, 0.7106], ["O", 0.9441, 0.2943, 0.9682], ["B", 0.3641, 0.472, 0.6999], ["B", 0.3675, 0.3514, 0.9448], ["B", 0.4092, 0.8964, 0.5314], ["O", 0.5275, 0.9384, 0.5378], ["O", 0.0397, 0.0488, 0.4423], ["O", 0.8057, 0.3484, 0.6812], ["O", 0.5865, 0.3623, 0.4835], ["O", 0.572, 0.3584, 0.6245], ["O", 0.9174, 0.7904, 0.5641], ["B", 0.2072, 0.8324, 0.7294], ["B", 0.8104, 0.6558, 0.6933], ["O", 0.3205, 0.9449, 0.8871], ["B", 0.791, 0.6546, 0.6211], ["Al", 0.9708, 0.7429, 0.8968], ["O", 0.4517, 0.0418, 0.6866], ["B", 0.7465, 0.0592, 0.6383], ["O", 0.3712, 0.8482, 0.8266], ["B", 0.3341, 0.0645, 0.6719], ["O", 0.0938, 0.8805, 0.7209], ["B", 0.743, 0.4496, 0.6912], ["O", 0.3361, 0.3369, 0.9064], ["O", 0.9517, 0.4436, 0.8244], ["O", 0.8777, 0.8783, 0.4164], ["B", 0.8927, 0.1379, 0.8275], ["B", 0.5953, 0.7921, 0.925], ["O", 0.8776, 0.2416, 0.8052], ["B", 0.3578, 0.8463, 0.7866], ["O", 0.5217, 0.5404, 0.4478], ["O", 0.0284, 0.4881, 0.7043], ["O", 0.8186, 0.037, 0.8172], ["O", 0.2663, 0.5419, 0.8504], ["O", 0.6397, 0.9265, 0.8002], ["O", 0.3596, 0.876, 0.4228], ["O", 0.4629, 0.1975, 0.8707], ["O", 0.8918, 0.9563, 0.7302], ["O", 0.3577, 0.892, 0.4943], ["O", 0.2169, 0.2701, 0.4505], ["O", 0.4302, 0.3951, 0.8456], ["B", 0.9317, 0.466, 0.7275], ["O", 0.0108, 0.8409, 0.853], ["O", 0.1166, 0.2013, 0.5692], ["B", 0.9544, 0.8205, 0.816], ["O", 0.4182, 0.4388, 0.664], ["O", 0.1686, 0.33, 0.5169], ["O", 0.635, 0.1303, 0.4098], ["O", 0.4741, 0.6042, 0.8644], ["O", 0.6663, 0.8131, 0.5018], ["O", 0.8156, 0.1527, 0.6554], ["O", 0.7533, 0.7, 0.4496], ["O", 0.4665, 0.2899, 0.9607], ["O", 0.1392, 0.6084, 0.9856], ["O", 0.9367, 0.4184, 0.439], ["B", 0.8949, 0.387, 0.9457], ["B", 0.5327, 0.1529, 0.8409], ["B", 0.582, 0.5194, 0.5546], ["O", 0.9795, 0.7397, 0.9487], ["B", 0.7944, 0.921, 0.9353], ["B", 0.014, 0.0531, 0.4829], ["O", 0.4552, 0.8833, 0.7623], ["O", 0.8424, 0.3717, 0.5019], ["O", 0.8141, 0.5338, 0.7155], ["O", 0.2915, 0.987, 0.9558], ["B", 0.5524, 0.4803, 0.4824], ["O", 0.6749, 0.6371, 0.8338], ["B", 0.409, 0.3121, 0.8736], ["O", 0.8277, 0.0032, 0.964], ["O", 0.6167, 0.9876, 0.7314], ["O", 0.9672, 0.0451, 0.5841], ["B", 0.1613, 0.2066, 0.6588]]}, "structure_after_r2scan": {"lattice_angstrom": [[10.88, 0.0, 0.0], [0.0, 10.88, 0.0], [0.0, 0.0, 33.461]], "sites_fractional": [["Si", 0.9816, 0.9792, 0.4048], ["Si", 0.2738, 0.283, 0.4052], ["Si", 0.9922, 0.4949, 0.4058], ["Si", 0.2731, 0.7536, 0.4068], ["Si", 0.5269, 0.0284, 0.4064], ["Si", 0.7379, 0.2273, 0.4031], ["Si", 0.4832, 0.4855, 0.3978], ["Si", 0.7799, 0.77, 0.4081], ["Si", 0.1212, 0.3735, 0.3655], ["Si", 0.3732, 0.1254, 0.3685], ["Si", 0.127, 0.8669, 0.3687], ["Si", 0.3753, 0.6278, 0.361], ["Si", 0.6319, 0.3736, 0.3645], ["Si", 0.879, 0.1206, 0.364], ["Si", 0.6266, 0.873, 0.3695], ["Si", 0.8714, 0.6231, 0.3661], ["Si", 0.0004, 0.2486, 0.3245], ["Si", 0.2489, 0.9981, 0.3271], ["Si", 0.0011, 0.7477, 0.3258], ["Si", 0.2454, 0.4993, 0.3241], ["Si", 0.4989, 0.2486, 0.3254], ["Si", 0.7481, 0.9966, 0.3252], ["Si", 0.505, 0.7546, 0.3247], ["Si", 0.7501, 0.501, 0.3243], ["Si", 0.125, 0.125, 0.2845], ["Si", 0.375, 0.375, 0.2845], ["Si", 0.125, 0.625, 0.2845], ["Si", 0.375, 0.875, 0.2845], ["Si", 0.625, 0.125, 0.2845], ["Si", 0.875, 0.375, 0.2845], ["Si", 0.625, 0.625, 0.2845], ["Si", 0.875, 0.875, 0.2845], ["Si", 0.0, 0.0, 0.2439], ["Si", 0.25, 0.25, 0.2439], ["Si", 0.0, 0.5, 0.2439], ["Si", 0.25, 0.75, 0.2439], ["Si", 0.5, 0.0, 0.2439], ["Si", 0.75, 0.25, 0.2439], ["Si", 0.5, 0.5, 0.2439], ["Si", 0.75, 0.75, 0.2439], ["Si", 0.125, 0.375, 0.2032], ["Si", 0.375, 0.125, 0.2032], ["Si", 0.125, 0.875, 0.2032], ["Si", 0.375, 0.625, 0.2032], ["Si", 0.625, 0.375, 0.2032], ["Si", 0.875, 0.125, 0.2032], ["Si", 0.625, 0.875, 0.2032], ["Si", 0.875, 0.625, 0.2032], ["Si", 0.0, 0.25, 0.1626], ["Si", 0.25, 0.0, 0.1626], ["Si", 0.0, 0.75, 0.1626], ["Si", 0.25, 0.5, 0.1626], ["Si", 0.5, 0.25, 0.1626], ["Si", 0.75, 0.0, 0.1626], ["Si", 0.5, 0.75, 0.1626], ["Si", 0.75, 0.5, 0.1626], ["Si", 0.125, 0.125, 0.1219], ["Si", 0.375, 0.375, 0.1219], ["Si", 0.125, 0.625, 0.1219], ["Si", 0.375, 0.875, 0.1219], ["Si", 0.625, 0.125, 0.1219], ["Si", 0.875, 0.375, 0.1219], ["Si", 0.625, 0.625, 0.1219], ["Si", 0.875, 0.875, 0.1219], ["Si", 0.0011, 0.9937, 0.0807], ["Si", 0.2526, 0.249, 0.0819], ["Si", 0.9983, 0.5006, 0.0823], ["Si", 0.2489, 0.7546, 0.0792], ["Si", 0.4983, 0.9971, 0.0803], ["Si", 0.7486, 0.254, 0.0834], ["Si", 0.4975, 0.5013, 0.0816], ["Si", 0.752, 0.7525, 0.0802], ["Si", 0.1252, 0.3757, 0.0437], ["Si", 0.3713, 0.1221, 0.0396], ["Si", 0.1196, 0.8715, 0.0348], ["Si", 0.377, 0.6276, 0.0397], ["Si", 0.623, 0.3747, 0.0425], ["Si", 0.8748, 0.129, 0.0455], ["Si", 0.6261, 0.8762, 0.0382], ["Si", 0.8797, 0.6254, 0.0401], ["Si", 0.0141, 0.2347, 0.0057], ["Si", 0.2191, 0.0297, 0.9982], ["Si", 0.0231, 0.7127, 0.9943], ["Si", 0.2334, 0.5131, 0.0037], ["Si", 0.5177, 0.2328, 0.0027], ["Si", 0.73, 0.038, 0.0046], ["Si", 0.5282, 0.7211, 0.9989], ["Si", 0.7344, 0.5141, 0.004], ["B", 0.4041, 0.9097, 0.4581], ["O", 0.8205, 0.6583, 0.6626], ["B", 0.0182, 0.1557, 0.5957], ["B", 0.2116, 0.8627, 0.6602], ["O", 0.6354, 0.0853, 0.601], ["Al", 0.9718, 0.984, 0.8822], ["O", 0.2051, 0.7988, 0.6951], ["O", 0.4448, 0.7803, 0.6207], ["B", 0.6094, 0.434, 0.5991], ["B", 0.3372, 0.8111, 0.6014], ["O", 0.2938, 0.4404, 0.9663], ["B", 0.505, 0.9424, 0.7666], ["B", 0.2199, 0.9698, 0.918], ["O", 0.4911, 0.998, 0.4543], ["Al", 0.9261, 0.4991, 0.8722], ["O", 0.4241, 0.1231, 0.7903], ["O", 0.6513, 0.734, 0.6291], ["O", 0.2193, 0.1972, 0.6759], ["O", 0.3736, 0.5392, 0.8037], ["O", 0.1933, 0.9883, 0.6601], ["B", 0.3887, 0.4572, 0.7752], ["O", 0.0984, 0.9855, 0.9119], ["O", 0.3827, 0.3837, 0.412], ["O", 0.0509, 0.336, 0.6831], ["B", 0.1057, 0.2289, 0.5299], ["O", 0.7879, 0.2635, 0.4477], ["Al", 0.6721, 0.3505, 0.5183], ["O", 0.5487, 0.6792, 0.5687], ["B", 0.6335, 0.0246, 0.8223], ["Al", 0.8779, 0.9808, 0.5489], ["O", 0.4225, 0.3364, 0.7824], ["O", 0.2642, 0.6747, 0.4491], ["O", 0.046, 0.6072, 0.8819], ["O", 0.1779, 0.5003, 0.7081], ["B", 0.6576, 0.119, 0.563], ["O", 0.6339, 0.6171, 0.9894], ["O", 0.582, 0.771, 0.8874], ["O", 0.3301, 0.8418, 0.5621], ["O", 0.2082, 0.7416, 0.8791], ["O", 0.8253, 0.638, 0.8772], ["B", 0.474, 0.5019, 0.6572], ["B", 0.4335, 0.2254, 0.7661], ["B", 0.8556, 0.3571, 0.8013], ["B", 0.1715, 0.6227, 0.8725], ["O", 0.8274, 0.3949, 0.7619], ["O", 0.849, 0.8951, 0.9053], ["O", 0.625, 0.1353, 0.9885], ["O", 0.1168, 0.137, 0.9891], ["B", 0.4636, 0.0845, 0.7117], ["B", 0.9321, 0.918, 0.7482], ["O", 0.7926, 0.4557, 0.9635], ["B", 0.8237, 0.723, 0.5597], ["B", 0.5483, 0.6707, 0.8638], ["B", 0.6328, 0.9307, 0.5237], ["O", 0.9497, 0.9726, 0.5037], ["B", 0.3693, 0.5227, 0.8479], ["O", 0.8141, 0.6406, 0.5916], ["O", 0.6824, 0.976, 0.6598], ["O", 0.3777, 0.4884, 0.7353], ["O", 0.2111, 0.4769, 0.4722], ["B", 0.7455, 0.746, 0.4903], ["O", 0.9361, 0.113, 0.8552], ["O", 0.4579, 0.2012, 0.7264], ["O", 0.5643, 0.5349, 0.6847], ["O", 0.0346, 0.1824, 0.6356], ["O", 0.0835, 0.5947, 0.4273], ["O", 0.6204, 0.4706, 0.5587], ["B", 0.5497, 0.7318, 0.6058], ["Al", 0.7044, 0.9351, 0.7087], ["B", 0.7591, 0.6751, 0.8434], ["O", 0.6585, 0.8788, 0.9421], ["B", 0.849, 0.3589, 0.4658], ["B", 0.0697, 0.443, 0.7028], ["O", 0.9514, 0.8964, 0.788], ["O", 0.7956, 0.6818, 0.5218], ["O", 0.7127, 0.023, 0.5383], ["O", 0.548, 0.6004, 0.5053], ["O", 0.6966, 0.3596, 0.6143], ["B", 0.1853, 0.5782, 0.4505], ["O", 0.9061, 0.3921, 0.9077], ["O", 0.8184, 0.7451, 0.815], ["O", 0.6323, 0.2243, 0.5459], ["O", 0.1902, 0.8237, 0.7663], ["B", 0.2737, 0.8352, 0.8631], ["O", 0.0355, 0.1725, 0.5018], ["O", 0.4853, 0.7577, 0.9528], ["B", 0.7133, 0.3036, 0.6509], ["O", 0.2336, 0.8096, 0.6241], ["O", 0.5547, 0.0939, 0.8449], ["B", 0.204, 0.3538, 0.4795], ["O", 0.7113, 0.7736, 0.7144], ["O", 0.9424, 0.2954, 0.9685], ["B", 0.3025, 0.4971, 0.7041], ["B", 0.3536, 0.3478, 0.9474], ["B", 0.4055, 0.8789, 0.5316], ["O", 0.5187, 0.9307, 0.5399], ["O", 0.0366, 0.051, 0.4438], ["O", 0.7149, 0.3736, 0.6852], ["O", 0.5675, 0.3942, 0.4825], ["O", 0.5079, 0.4739, 0.6188], ["O", 0.855, 0.8377, 0.5688], ["B", 0.1406, 0.8339, 0.7288], ["B", 0.7628, 0.6786, 0.6983], ["O", 0.2962, 0.9345, 0.8866], ["B", 0.7653, 0.6816, 0.6263], ["Al", 0.9433, 0.7405, 0.8991], ["O", 0.3863, 0.0474, 0.6829], ["B", 0.6862, 0.0784, 0.6383], ["O", 0.3163, 0.8385, 0.8243], ["B", 0.2657, 0.0807, 0.6726], ["O", 0.0239, 0.8772, 0.7225], ["B", 0.6701, 0.4831, 0.6956], ["O", 0.3082, 0.3058, 0.9122], ["O", 0.9052, 0.4415, 0.8251], ["O", 0.8775, 0.8795, 0.4192], ["B", 0.8395, 0.1343, 0.8315], ["B", 0.5717, 0.8005, 0.9265], ["O", 0.821, 0.2393, 0.8094], ["B", 0.3006, 0.8452, 0.7847], ["O", 0.5266, 0.5608, 0.4379], ["O", 0.9669, 0.5031, 0.7182], ["O", 0.7556, 0.0387, 0.826], ["O", 0.238, 0.5295, 0.8592], ["O", 0.5869, 0.9356, 0.7965], ["O", 0.3603, 0.8672, 0.4225], ["O", 0.3646, 0.1943, 0.8555], ["O", 0.8339, 0.9786, 0.7341], ["O", 0.3604, 0.8699, 0.4942], ["O", 0.224, 0.2646, 0.4515], ["O", 0.4184, 0.4049, 0.8597], ["B", 0.859, 0.4774, 0.735], ["O", 0.9822, 0.8374, 0.8539], ["O", 0.1041, 0.2047, 0.5702], ["B", 0.9161, 0.825, 0.8186], ["O", 0.3536, 0.5028, 0.666], ["O", 0.182, 0.3217, 0.5185], ["O", 0.6325, 0.1294, 0.4149], ["O", 0.4374, 0.6227, 0.8664], ["O", 0.6774, 0.8502, 0.4972], ["O", 0.7308, 0.1838, 0.6567], ["O", 0.7567, 0.7045, 0.4523], ["O", 0.4576, 0.294, 0.9628], ["O", 0.1326, 0.6113, 0.9862], ["O", 0.9305, 0.4259, 0.444], ["B", 0.8808, 0.3814, 0.9467], ["B", 0.4446, 0.1384, 0.8318], ["B", 0.5724, 0.5853, 0.544], ["O", 0.9662, 0.7396, 0.9505], ["B", 0.7736, 0.9236, 0.9368], ["B", 0.0067, 0.0626, 0.4835], ["O", 0.3973, 0.8847, 0.7606], ["O", 0.8211, 0.383, 0.5046], ["O", 0.7521, 0.5548, 0.7202], ["O", 0.2739, 0.9871, 0.9547], ["B", 0.5468, 0.5129, 0.4746], ["O", 0.6419, 0.6363, 0.8376], ["B", 0.3645, 0.3059, 0.8756], ["O", 0.815, 0.0027, 0.9651], ["O", 0.5518, 0.9997, 0.7293], ["O", 0.9206, 0.088, 0.5841], ["B", 0.1037, 0.2377, 0.6636]]}, "definitions": "The barrier for holes is the channel's valence edge less the insulator's, and that for electrons is the insulator's conduction edge less the channel's. By our own rule, the glass's valence edge passes over one filled level for every 20 anions, which in oxides usually puts it 0.2 to 0.7 eV under the highest, and with nitrogen can put it further. Its conduction edge passes over up to as many empty levels that are spread over fewer than ten atoms.", "run_times": ["r²SCAN and HSE06 on the channel's crystal in our DFT code (8 atoms): 26 s on 16 vCPUs (Intel Xeon).", "melt, quench and vibrations of the glass with PET-MAD, 6 runs (130 atoms): 1,109 to 1,446 s each on 4 vCPUs (Intel Xeon).", "r²SCAN relaxation of the glass in our DFT code, 6 runs (130 atoms): 233 to 2,054 s each on 16 vCPUs (AMD EPYC, Intel Xeon).", "levels of the glass in our DFT code, once with HSE06 and twice with dielectric-dependent PBE0, 6 runs (130 atoms): 219 to 491 s each on 16 vCPUs (AMD EPYC, Intel Xeon).", "melt and quench of the insulator on the channel with PET-MAD, 10 runs (249 atoms): 876 to 1,193 s each on 16 vCPUs (AMD EPYC, Intel Xeon).", "r²SCAN relaxation of the stack in our DFT code, 10 runs (249 atoms): 139 to 665 s each on 16 vCPUs (AMD EPYC, Intel Xeon)."]}